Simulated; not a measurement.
{"step": "AlH3Cl* → AlH3* + Cl*", "face": "γ-TiAl(110)", "about": "Part of a network of reactions for the thermal atomic layer deposition of TiAl on itself. The slab was cut from the crystal at rev-vdW-DF2's lattice (a = 2.808, c = 4.064 Å), and is 8.4 Å thick, with its lowest 57% of atoms held and Al outermost. Its indices are those of the usual four-atom cell, whose a is √2 times that one. In rev-vdW-DF2 it had the lowest surface energy, by only 1 to 3%, of 8 endings of 5 low-index faces that aren't polar, each in its smallest cell, at chemical potentials midway between those of the film's equilibria with its two neighbouring solids. In rev-vdW-DF2's tests of this slab with Cl, CO and an adatom, a finer k-mesh than the energies' moved an energy of adsorption by up to 0.02 eV (1.3%), a wider cell (where the site was the same) by 0.02 eV (1.4%), and more held layers by 0.09 eV (6.0%), where the percentages are of those energies' mean size. The film is taken to be this form of the crystal, though it may grow in another, or be amorphous. The clean slab has no moment in rev-vdW-DF2, but r²SCAN+rVV10 has a magnetic state that is 5 meV an atom lower, which isn't used.", "method": "Plane-wave PAW DFT in our DFT code. rev-vdW-DF2 made the structures and vibrations, from starts that learned potentials proposed, and r²SCAN+rVV10, optB88-vdW and RPBE are single points on those structures. optB88-vdW is close kin to rev-vdW-DF2, so their agreement shows little, and RPBE has no dispersion, so it binds large fragments too weakly. A star marks what is adsorbed. Each fragment is alone in its cell on a clean face, where a film that grows is crowded and rough. Energies are electronic, with no zero-point energy unless they say so. The slab is Al48Ti36, with its lowest 48 atoms held, in a cell of 1.37 nm² by 25 Å, with a dipole correction. Its k-mesh is 2×2 shifted for structures and 3×3 for energies, which are extrapolated from a Gaussian smearing of 0.2 eV. Each energy had a search for lower electronic states. rev-vdW-DF2's also tested for a magnet, and the other methods have spin only where it found one. Wavenumbers are with the slab held still, so by the reduced mass the stretch of a bond to one of its atoms is too low, by up to about half where that atom is much the lighter. Reactants and products are each at their lowest found, and apart, from runs that aren't among those timed here. Atoms count as bonded within 1.22 times the sum of their covalent radii plus 0.1 Å, and hollows of different stacking aren't told apart.", "search": "The learned potential PET-MAD began 18 scans and 40 guesses with the bonds half made, and refined the lowest, which it also tried at 24 other places. Another learned potential climbed from 32 copies of the lowest tops. A second search began from a low pose of AlH3Cl* that DFT had relaxed, and DFT also tried pulling that apart. DFT tried 1 of the lowest paths, and a lower one may exist. Moves between sites and conformers are taken to be faster than the step. One calculator jumped between all these structures, which is the likely cause of any warning on its trajectory's energy.", "known_errors": ["Against 15 barriers of small molecules on Ru, Rh, Ir and NiAl, derived from measurements (three are those of functionals that match molecular beams, one of them RPBE), the mean absolute error was 0.41 eV (46% of the mean size) in rev-vdW-DF2, 0.50 (55%) in r²SCAN+rVV10, 0.35 (39%) in optB88-vdW and 0.16 (18%) in RPBE. On average rev-vdW-DF2 put the 7 from the gas 0.56 eV (77%) too low, the 5 splittings on the surface 0.29 eV (31%) too low and the 3 recombinations 0.28 eV (22%) too high. In rev-vdW-DF2, 29 differences between them of over 0.2 eV (0.87 on average) were 58% off, and 86% had the right sign. So rev-vdW-DF2 missed our pass mark (0.2 eV and 25%, with differences under 50% off and 85% right in sign). RPBE met it. Trends between faces are barely tested. No measured case had a halogen, a precursor or a large ligand, or was on Mo or a silicide.", "In all 26 whole reactions that were checked against tabulated enthalpies (of metal halides, carbonyls and RuO₄), all four methods put the way from the gaseous precursor to the film too far uphill, by a mean 1.6 to 1.9 eV a molecule (47% to 57% of the mean size). Their spread doesn't show this error, and how it's shared among the steps is unknown.", "A random 162 steps were searched again on PET-MAD alone, about three times as hard and from another seed. In rev-vdW-DF2 its top was over 0.1 eV lower (about 14% of a typical barrier) in 24, and that much higher in 11. Only 10 of the lower ones were converged saddles that lead to the products, and those were at most 0.5 eV lower.", "As a test of the program alone, VASP made r²SCAN+rVV10 single points on the same structures for 1099 steps of smaller fragments without spin. Its barriers differed from our DFT code's by a mean 0.004 eV (0.6% of their mean size), and by at most 0.03."], "outcome": "The top is a saddle that was converged on DFT's forces, with a negative curvature along its mode. DFT relaxations from its two sides gave the structures before and after it. Those could stop at 0.05 eV/Å, so either may be a shelf and no true minimum.", "top_above_the_reactants_eV": {"r²SCAN+rVV10": 0.92, "optB88-vdW": 0.81, "RPBE": 0.79}, "reaction_energy_eV": {"rev-vdW-DF2": 0.59, "r²SCAN+rVV10": 0.7, "optB88-vdW": 0.62, "RPBE": 0.66, "range": "0.11 eV, 17% of their mean size (0.11 eV without RPBE)", "signs": "agree"}, "rates": {"about": "By transition-state theory, at kT/h over the highest in free energy of the top and the two sides, with no tunnelling, diffusion or count of equivalent paths. Where two fragments meet, a constant is per site, and is to be multiplied by both coverages. The adsorbate's atoms vibrate harmonically on a rigid slab, with imaginary modes and those under 50 cm⁻¹ raised to that, which understates the entropy of what is loosely bound.", "°C": [200, 300, 400], "forward": {"rev-vdW-DF2_zero_point_change_to_the_top_eV": -0.03, "rev-vdW-DF2_prefactor_over_the_top_at_300_°C_per_s": "3.4e+12", "log10_rate_constant_per_s": {"rev-vdW-DF2": [3.9, 5.4, 6.5], "r²SCAN+rVV10": [3.0, 4.7, 5.9], "optB88-vdW": [4.2, 5.7, 6.7], "RPBE": [4.4, 5.9, 6.9], "range": [1.4, 1.2, 1.0], "range_without_RPBE": [1.2, 1.0, 0.8]}}, "backward": {"rev-vdW-DF2_zero_point_change_to_the_top_eV": 0.02, "rev-vdW-DF2_prefactor_over_the_top_at_300_°C_per_s": "2.6e+12", "log10_rate_constant_per_s": {"rev-vdW-DF2": [9.6, 10.1, 10.4], "r²SCAN+rVV10": [9.8, 10.3, 10.6], "optB88-vdW": [10.1, 10.5, 10.8], "RPBE": [10.8, 11.1, 11.3], "range": [1.2, 1.0, 0.9], "range_without_RPBE": [0.5, 0.4, 0.4]}}}, "in_rev-vdW-DF2": {"apart": {"AlH3Cl*": "Al to 4 Al and 1 Ti; H to 2 Ti; H to 1 Al (×2)", "AlH3*": "Al to 2 Al and 2 Ti; H to 1 Al; H to 1 Al and 1 Ti", "Cl*": "Cl to 2 Al"}, "along_the_path": {"before": {"eV_against_the_top_on_the_structures_mesh": -0.24, "parting_Al1–Cl2_Å": 2.34, "bonded": "Al to 4 Al and 1 Ti; Cl to 1 Al; H to 1 Al (×3)"}, "top": {"eV_against_the_top_on_the_structures_mesh": 0.0, "parting_Al1–Cl2_Å": 2.64, "bonded": "Al to 4 Al and 1 Ti; Cl to 1 Al; H to 1 Al (×2)"}, "after": {"eV_against_the_top_on_the_structures_mesh": -0.16, "parting_Al1–Cl2_Å": 3.78, "bonded": "Al to 4 Al and 1 Ti; Cl to 2 Al; H to 1 Al (×2)"}}, "at_the_top": {"bonds_to_the_slab_Å": {"Al1–Al(s)": [2.71, 2.72, 2.95, 3.04], "Al1–Ti(s)": [2.88], "Cl2–Al(s)": [2.27], "H3–Al(s)": [1.79], "H5–Al(s)": [1.7]}, "own_bonds_Å": {"Al1–Cl2": 2.64, "Al1–H3": 1.77, "Al1–H4": 1.61, "Al1–H5": 1.83}, "bader_charge_e": -1.66, "bader_charges_e": {"Al1": 1.56, "Cl2": -0.86, "H3": -0.83, "H4": -0.68}, "work_function_eV": {"clean": 4.29, "with_it": 4.79}, "d_band_centre_of_the_bonded_atoms_when_clean_eV": 1.13, "largest_move_of_a_slab_atom_Å": 0.19, "wavenumbers_cm-1": "27 71 104 164 214 246 283 527 648 731 1008 1111 1188 1447 1765", "structure_Å": "Al1 0.00 0.00 1.54; Cl2 1.72 -1.81 2.39; H3 -1.22 -1.25 1.85; H4 0.82 0.95 2.54; H5 -1.44 1.11 1.73; Ti(s) 0.22 -0.14 -1.32; Al(s) 2.21 -1.58 0.18; Al(s) -1.76 -1.56 0.18; Al(s) 2.20 1.28 0.03; Al(s) -1.90 1.30 0.11"}}, "doubts": ["Some of these results are doubtful; see the notes after them."], "notes_on_the_results": {"doubts": ["AlH3Cl* is 0.11 eV higher in rev-vdW-DF2 in the lowest pose found with no bond past the usual limit.", "On a rigid slab the saddle has no imaginary mode, so its lowest one is left out of the rates."]}, "run_times": ["a search for a fragment's poses with the learned potential PET-MAD (89 atoms): 257 s on 16 vCPUs (Intel Xeon).", "a search for a step's saddles with the learned potential PET-MAD, 2 runs (89 atoms): 1,174 to 2,132 s each on 16 vCPUs (AMD EPYC, Intel Xeon).", "rev-vdW-DF2 search for a saddle and its ends in our DFT code, with the learned potential PET-MAD choosing the steps, 4 runs (89 atoms): 209 to 995 s each on 16 vCPUs (AMD EPYC, Intel Xeon).", "rev-vdW-DF2 relaxation of a slab in our DFT code (84 atoms): 24 s on 16 vCPUs (AMD EPYC).", "rev-vdW-DF2 single point on a slab in our DFT code, with a search for lower electronic states, 3 runs (84 to 89 atoms): 22 to 260 s each on 16 vCPUs (AMD EPYC).", "r²SCAN+rVV10 single point on a slab in our DFT code, with a search for lower electronic states, 2 runs (84 to 89 atoms): 85 to 209 s each on 16 vCPUs (AMD EPYC, Intel Xeon).", "optB88-vdW single point on a slab in our DFT code, with a search for lower electronic states, 2 runs (84 to 89 atoms): 35 to 72 s each on 16 vCPUs (AMD EPYC, Intel Xeon).", "RPBE single point on a slab in our DFT code, with a search for lower electronic states, 2 runs (84 to 89 atoms): 26 to 76 s each on 16 vCPUs (AMD EPYC, Intel Xeon).", "searches for saddles and their ends with a learned potential, and not DFT (89 atoms): 19 s on one shared H100.", "rev-vdW-DF2 force constants of an adsorbate by finite differences in our DFT code (89 atoms): 422 s on 16 vCPUs (AMD EPYC)."]}